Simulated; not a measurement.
{"formula": "Cs2ZrSe3", "space_group": "Cmcm", "property": "Seebeck coefficient against doping and temperature", "of": {"carriers": "holes"}, "method": {"name": "Boltzmann equation at a constant relaxation time, on r²SCAN's bands with spin–orbit coupling and without rVV10", "program": "The DFT code and BoltzTraP2 26.3.1", "known_error": "In our only tests with gaps over 1 eV in r²SCAN, on three oxides and TiCoSb, whose gaps reach 2.2 eV, it fell short of all 14 measured coefficients, typically by a third."}, "notes": ["BoltzTraP2 interpolated the bands from 174 k-points that symmetry leaves distinct, and misses further points near the edges by about 1 meV.", "Each mass is that of one parabolic band with as many holes and the same conductivity or Seebeck coefficient.", "While one sign of carrier conducts, the coefficient depends on how the relaxation time changes with energy, and not on its length. The second set of values has scattering in proportion to the density of states, which in doped crystals missed measurements by more, nearly always falling short, and sometimes had the wrong sign.", "The highest power factor is sought among the dopings of 10¹⁷ to 10²¹ per cm³ that give the coefficient the carriers' own sign, and leave the Fermi level within 0.5 eV of the gap.", "Doping only moves the Fermi level in the static crystal's bands, which is crude at 10²¹ per cm³. Phonon drag and polarons are left out, and whether the crystal can be so doped or so heated isn't calculated.", "The remaining notes are on the crystal's structure and ground state.", "The gap in r²SCAN+rVV10 is typically 20 to 30% too narrow, by our tests."], "caution": "Some of these results are doubtful; see the notes after them.", "values": {"net_doping_per_cm3": [1e+18, 1e+19, 1e+20, 1e+21], "seebeck_coefficient_microvolt_per_K": {"300 K": [569, 373, 188, 47], "600 K": [654, 456, 260, 86], "900 K": [696, 498, 300, 113]}, "seebeck_coefficient_with_scattering_by_density_of_states_microvolt_per_K": {"300 K": [499, 305, 139, 0], "600 K": [606, 409, 218, 52], "900 K": [656, 458, 262, 80]}, "seebeck_coefficient_by_axis_microvolt_per_K": {"a": {"300 K": [497, 300, 110, 24], "600 K": [578, 380, 187, 70], "900 K": [653, 456, 264, 147]}, "b": {"300 K": [520, 323, 130, -19], "600 K": [583, 385, 187, 17], "900 K": [639, 441, 245, 109]}, "c": {"300 K": [574, 378, 193, 48], "600 K": [658, 460, 264, 87], "900 K": [698, 500, 302, 112]}}, "conductivity_over_relaxation_time_1e18_per_ohm_m_s": {"300 K": [0.044, 0.44, 4.3, 31], "600 K": [0.038, 0.38, 3.7, 28], "900 K": [0.032, 0.32, 3.1, 25]}, "conductivity_over_relaxation_time_by_axis_1e18_per_ohm_m_s": {"a": {"300 K": [0.0019, 0.018, 0.13, 0.26], "600 K": [0.00086, 0.0085, 0.072, 0.27], "900 K": [0.00054, 0.0053, 0.049, 0.29]}, "b": {"300 K": [0.01, 0.1, 0.83, 1.5], "600 K": [0.0054, 0.053, 0.46, 1.5], "900 K": [0.0033, 0.033, 0.3, 1.5]}, "c": {"300 K": [0.12, 1.2, 12, 92], "600 K": [0.11, 1.1, 11, 84], "900 K": [0.092, 0.92, 9.0, 74]}}, "undoped_seebeck_coefficient_microvolt_per_K": {"900 K": 31}, "undoped_seebeck_coefficient_with_scattering_by_density_of_states_microvolt_per_K": {"900 K": -148}, "undoped_seebeck_coefficient_by_axis_microvolt_per_K": {"a": {"900 K": -611}, "b": {"900 K": 605}, "c": {"900 K": 27}}, "undoped_conductivity_over_relaxation_time_1e18_per_ohm_m_s": {"900 K": 0.00043}, "undoped_conductivity_over_relaxation_time_by_axis_1e18_per_ohm_m_s": {"a": {"900 K": 1.9e-05}, "b": {"900 K": 2.9e-05}, "c": {"900 K": 0.0013}}, "undoped_carriers_of_each_sign_per_cm3": {"900 K": 6900000000000000.0}, "fermi_level_below_the_valence_band_top_eV": {"300 K": [-0.1, -0.04, 0.03, 0.18], "600 K": [-0.27, -0.15, -0.02, 0.16], "900 K": [-0.46, -0.28, -0.09, 0.14]}, "conductivity_mass_in_electron_masses": {"300 K": [0.63, 0.64, 0.65, 0.9], "600 K": [0.74, 0.74, 0.76, 0.99], "900 K": [0.88, 0.89, 0.91, 1.1]}, "seebeck_mass_in_electron_masses": {"300 K": [1.8, 1.8, 1.9, 1.6], "600 K": [1.7, 1.7, 1.7, 1.5], "900 K": [1.6, 1.6, 1.6, 1.4]}, "highest_power_factor_over_relaxation_time_1e10_W_per_m_K2_s": {"300 K": 16, "600 K": 31, "900 K": 40}, "doping_at_that_power_factor_per_cm3": {"300 K": 2e+20, "600 K": 3e+20, "900 K": 4e+20}, "seebeck_coefficient_at_that_power_factor_microvolt_per_K": {"300 K": 149, "600 K": 170, "900 K": 179}, "gap_of_these_bands_eV": 1.67}, "structure": {"cell": {"a": 13.004, "b": 9.535, "c": 7.125}, "sites": [["Cs", "8g", 0.1539, 0.1642, 0.25], ["Zr", "4c", 0, 0.5821, 0.25], ["Se", "4c", 0, 0.8426, 0.25], ["Se", "8e", 0.3612, 0, 0]], "relaxed_in": "r²SCAN+rVV10", "starting_structure": "a calculated one from the Materials Project"}, "ground_state": {"method": "r²SCAN+rVV10", "program": "dft", "energy_above_hull_meV_per_atom": 0, "magnetic_order": "none"}, "notes_on_the_results": {"notes": ["The bands have a gap of 1.67 eV, against a gap of 1.69 eV without spin–orbit coupling.", "Within 0.3 eV of their top, the valence bands have maxima at the zone-boundary point k = (1, 0, 0) (one valley) and at the zone-boundary point k = (1, 0, 0) (one valley, 0.19 eV lower). Here k is in the reciprocal axes of the conventional cell. Valleys with a barrier of under 15 meV between them count as one.", "The undoped values hang on the gap, and the coefficient above all on the assumption that electrons and holes have the same relaxation time. At 900 K the two sets disagree even in its sign, so the bands alone don't settle it. At 900 K they hold only for a perfect crystal, since a real one's defects can outnumber so few carriers. At 900 K the coefficient can be tens of μV/K off, since the sums count no state over 18 kT from the Fermi level. At 300 and 600 K the gap is too wide for the sums to give them.", "The values without an axis are for grains of all orientations side by side. It can conduct under 5% as well along a and along b as it does at best, so the coefficient there is of little use."]}, "run_times": {"this_property": ["r²SCAN single point, 2 runs (12 atoms): 5 s (24 k-points) and 11 s (90 k-points) on 4 vCPUs (AMD EPYC).", "r²SCAN single point with band energies, 2 runs (12 atoms, 24 k-points): 7 s (bands at 4 k-points) and 42 s (bands at 58 k-points) on 4 vCPUs.", "r²SCAN+SOC single point with band energies, 3 runs (12 atoms, 24 k-points): from 28 s (bands at 24 k-points) to 1.8 min (bands at 57 k-points) on 16 vCPUs, summing to 3.1 min.", "BoltzTraP2, band interpolation and Boltzmann transport (12 atoms, 10 bands, 174 irreducible k-points): 4 s on 4 vCPUs (AMD EPYC).", "BoltzTraP2, band interpolation and search for valleys (12 atoms, 10 bands, 174 irreducible k-points): 2 s on 4 vCPUs (AMD EPYC).", "Together these used 55 vCPU-minutes."]}}